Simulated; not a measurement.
{"formula": "Ca(SCN)2·4H2O", "space_group": "P3_221", "property": "relaxed structure and formation energy", "method": {"name": "r²SCAN+rVV10", "program": "dft", "known_error": "On molecular and organic crystals with hydrogen in our tests, none with a Hubbard U, it put 14 formation energies 0.1 eV per atom below their measured enthalpies, and made volumes 5% too small, on average. Its competing phases and elements may have used any of our builds. Put on one zero, their energies agreed within 0.13 meV per atom in nine of ten, but about one magnetic run in fifty ended in another state."}, "notes": ["The hull is built from a list of measured and predicted phases of these elements, in the same method. Most of those were relaxed by a learned potential and then loosely by DFT, which in a few left the potential's cell as it was.", "The formation energy leaves out zero-point energy, which matters with so much hydrogen.", "A label such as O1 counts that element's sites, in the structure's order.", "The formation energy is relative to fcc Ca, graphite, O₂ molecules, N₂ molecules, H₂ molecules and orthorhombic S₈.", "Our list of phases has no other structure of this formula, so none was compared.", "The gap in r²SCAN+rVV10 is typically 20 to 30% too narrow, by our tests."], "values": {"formation_energy_eV_per_atom": -0.884, "energy_above_hull_meV_per_atom": 120, "cohesive_energy_eV_per_atom": 4.22, "band_gap_eV": 4.81, "gap_is_direct": true, "least_direct_gap_eV": 4.81, "density_g_per_cm3": 1.71, "volume_Å3_per_atom": 11.66, "magnetic_order": "none", "dimensions_of_bonding": 1, "is_polar": false, "nearest_neighbours_Å": {"O–H": 0.97, "C–N": 1.17, "C–S": 1.64, "Ca–O": 2.41}, "neighbours": {"Ca": "6 O (2 at 2.41, 2 at 2.50 and 2 at 2.63 Å) and 2 N at 2.43 Å", "C": "1 N at 1.17 Å and 1 S at 1.64 Å (N–C–S 178°)", "O1": "2 H at 0.97 and 0.98 Å (104° apart) and 2 Ca at 2.50 and 2.63 Å (Ca–O–Ca 108°)", "O2": "2 H at 0.97 and 0.98 Å (106° apart) and 1 Ca at 2.41 Å", "N": "1 C at 1.17 Å and 1 Ca at 2.43 Å", "H1, H3 and H4": "1 O at 0.97 to 0.98 Å, facing 1 S at 2.27 to 2.37 Å (O–H···S 161 to 170°)", "H2": "1 O at 0.97 Å, facing 1 O at 2.35 Å (O–H···O 118°)", "S": "1 C at 1.64 Å"}, "lowest_mixture_of_other_formulas": [{"formula": "(NH4)2S", "space_group": "Fm-3m", "share_of_atoms": 0.289, "formation_energy_eV_per_atom": -0.377, "structure_is_from": "OQMD"}, {"formula": "CaCO3", "space_group": "Pnma", "share_of_atoms": 0.263, "formation_energy_eV_per_atom": -2.484, "structure_is_from": "the Materials Project"}, {"formula": "(NH4)2S5", "space_group": "P2_1/c", "share_of_atoms": 0.197, "formation_energy_eV_per_atom": -0.3, "structure_is_from": "the Materials Project"}, {"formula": "(NH4)2SO4", "space_group": "Pna2_1", "share_of_atoms": 0.197, "formation_energy_eV_per_atom": -0.92, "structure_is_from": "the Materials Project"}, {"formula": "C", "share_of_atoms": 0.053}], "energy_above_that_mixture_meV_per_atom": 120}, "measured": ["Measured at an unlisted temperature: a = 7.927 Å and c = 12.766 Å (Zeitschrift für Kristallographie - New Crystal Structures 216, 337, 2001; COD 8101062). The relaxed volume is 4.3% smaller. In the measured cell, the relaxed fractional coordinates put every atom but H within 0.06 Å of its measured place, and every H within 0.30 Å. A measured place of H is often rough, above all where it was found with X-rays, which hardly see H and put it too near the atom that it is bonded to.", "Measured: volume 12.19 Å³/atom (293 K, diffraction)."], "structure": {"cell": {"a": 7.843, "c": 12.481}, "sites": [["Ca", "3a", 0.0017, 0, "2/3"], ["C", "6c", 0.2216, 0.7418, 0.782], ["O", "6c", 0.0154, 0.8167, 0.493], ["O", "6c", 0.0203, 0.3152, 0.6772], ["N", "6c", 0.1358, 0.7986, 0.7303], ["H", "6c", 0.0785, 0.423, 0.9622], ["H", "6c", 0.1002, 0.7917, 0.1552], ["H", "6c", 0.1159, 0.4331, 0.639], ["H", "6c", 0.1244, 0.7898, 0.4965], ["S", "6c", 0.3249, 0.66, 0.1915]], "relaxed_in": "r²SCAN+rVV10", "before_relaxation": {"source": "a measured one from the Crystallography Open Database", "space_group": "P3_221", "cell": {"a": 7.927, "c": 12.766}, "sites": [["Ca", "3a", 0.0004, 0, "2/3"], ["C", "6c", 0.2202, 0.7459, 0.7805], ["O", "6c", 0.0129, 0.8141, 0.4926], ["O", "6c", 0.0163, 0.3105, 0.6739], ["N", "6c", 0.1377, 0.8037, 0.7318], ["H", "6c", 0.053, 0.398, 0.978], ["H", "6c", 0.075, 0.793, 0.1623], ["H", "6c", 0.089, 0.394, 0.6447], ["H", "6c", 0.099, 0.807, 0.4973], ["S", "6c", 0.3301, 0.6636, 0.1887]]}}, "notes_on_the_results": {"notes": ["DFT reaches this structure both by itself and after a learned potential has taken the relaxation's first steps. No distortion of lower symmetry was looked for, except any that an order of spins or orbitals brings, so the crystal may be unstable against one.", "Through its 6 O and 2 N, Ca shares edges with 2 Ca. That count leaves out C and S.", "The strongest bonds, judged by their lengths, form chains, and the shortest contact between those is H–S at 2.27 Å. Between atoms other than H it is C–O at 3.18 Å.", "The relaxed crystal is itself among the listed phases, and the Materials Project or the COD lists a sample in its space group.", "No moments survive from a start with parallel spins.", "The band gap is direct, at Γ."]}, "run_times": {"relaxation_and_ground_state": ["The learned potential PET-MAD, first guess at the structure, which DFT may not use (57 atoms): 16 s on 4 vCPUs (AMD EPYC).", "r²SCAN+rVV10 single point, 2 runs (57 atoms, 18 k-points, spin-polarised): 18 to 29 s each on 16 vCPUs (AMD EPYC).", "r²SCAN+rVV10 relaxation, 4 runs (57 atoms): from 25 s (18 k-points, 5 steps) to 39 s (18 k-points, 8 steps) on 16 vCPUs (AMD EPYC), summing to 2.1 min.", "r²SCAN+rVV10 single point with band energies, 2 runs (57 atoms, 18 k-points): 12 s (bands at 3 k-points) and 27 s (bands at 29 k-points) on 16 vCPUs (AMD EPYC).", "Together these used 58 vCPU-minutes."]}}